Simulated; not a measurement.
{"film": "amorphous In–Ga–Zn oxide (In:Ga:Zn = 2:1:2)", "defect": "one H in an oxygen vacancy", "method": "Plane-wave PAW DFT in VASP 6.6.1, with the potentials In_d, Ga_d_GW, Zn, O and H, at 450 eV, in a periodic amorphous cell of about 72 metal atoms, made self-consistent at the one k-point (¼, ¼, ¼). Each run begins with a rough one in PBEsol, which in a charged cell gives a BRMIX warning, as it starts from neutral atoms. Every run is a single point at a structure that r²SCAN relaxed in our DFT code, in a cell that a learned potential had quenched. A defect's structure is a minimum from a search about one site. It needn't be the lowest there, nor its charge the stable one. The cell has one defect for about 100 O, and a uniform background cancels any charge. Its O are matched to the perfect film's by the least movement, which also names any vacant site, and a distance from the defect is from the nearest of that site and its H. r²SCAN and LAK are meta-GGAs, and HSE06 is a screened hybrid. A quadrupole coupling, as NMR sees it, is C_Q = eQV_zz/h, where V_zz is the largest principal value in size of the electric field gradient at the nucleus, with the atoms at rest and no spin. η is that tensor's asymmetry, from 0 to 1, and near 1 the sign of C_Q means little. Q is 2.85783 for ²H, −25.58 for ¹⁷O, 772 for ¹¹⁵In, 107 for ⁷¹Ga and 122 for ⁶⁷Zn, in mb (Pyykkö, Mol. Phys. 116, 1328, 2018), the last good to 8%. The cores are frozen, so their polarisation is left out. The atoms described are any H, any hydroxyl's O, the nearest metal to any H on metal and, where electrons are trapped, the nearby metal or pair of metals whose spheres gain most s electrons in r²SCAN. Beside an H, those must also match the metals that hold the electrons in our DFT code. If that leaves no O or no metal, the most changed one is added, which is that within 4 Å whose 1s level the defect moves most, up or down. In, Ga and Zn count as bonded to O within 2.65, 2.35 and 2.5 Å, and to H within 2.45, 2.2 and 2.25, and H to O within 1.3.", "film's_making": "The film is modelled by 7 cubic, periodic and stoichiometric cells of 161 atoms, with no surface and no hydrogen of their own. A learned potential cooled each from a melt, at 10 K/ps from 1,900 to 700 K, at no pressure. 1 more of this film's cells was dropped for beginning to crystallise. r²SCAN relaxed the cells to zero pressure, though a cube keeps a shear stress of about 1 GPa, and aged them: it put a vacancy (neutral, and +2) or a proton at each O, or a hydride beside each metal atom, relaxed, undid that and relaxed again, and kept any form that was over 0.04 eV lower with no O–O or metal–metal bond. A wider search can still find lower ones. A sputtered or ALD film isn't made so, and its structure may differ.", "known_errors": "Against PySCF's r²SCAN with all electrons in 11 small molecules, the gradients at In, Ga and Zn were on average 10 to 12% too small with the usual potentials, and 2 to 4% with semicore ones, which free the next s and p shells. With either they were about 4% too small at O, and 3% too large at H. In four cells of amorphous InGaZnO₄, semicore potentials raised In's by 10%, Ga's by 9% and Zn's by 4%. No value here is corrected for that. In five defects' cells with the usual potentials, a cutoff of 600 eV or four k-points moved an element's in r²SCAN by under 1% on average. No larger cell was tried, and no second code has repeated a film.", "lab_check": "Against seven measured couplings of Zn, Ga and O in crystalline oxides and hydroxides, r²SCAN's median miss was 20%, which misses our bar of 15%, LAK's 20% and HSE06's 18%. r²SCAN's were 20 to 26% too small at three Ga, 43% at the one Zn, and up to 17% too large at three O. With semicore potentials, which we tried afterwards, its median miss was 18%. We found none at In or H, or in a film.", "series": "Quadrupole couplings: single H atoms in oxygen vacancies in amorphous In–Ga–Zn oxide (In:Ga:Zn = 2:1:2)", "cell": {"name": "cell 4, site 157", "atoms_with_no_defect": "In28 Ga14 Zn28 O91", "side_Å": 12.72, "film's_density_g/cm³": 6.03}, "charge": "+1", "hydrogen_is": "H on metal", "metals_about_the_vacant_site_in_the_perfect_film": "InGa2", "atoms_within_4_Å_of_the_defect_or_described_below,_by_their_numbers_in_this_cell,_xyz_in_Å": "the vacant site: -0.90 -0.20 -0.36; H 160: 0.00 0.00 0.00; Ga 29: 0.74 0.08 1.36; O 106: -1.61 -0.04 -2.21; Ga 35: -0.19 1.12 -1.89; O 102: -0.47 2.39 -0.53; O 134: 1.43 0.29 -2.07; O 149: 0.92 -1.77 1.74; In 21: -3.09 -1.45 -1.19; O 124: -1.66 -0.86 2.36; O 133: -1.95 -2.86 0.17; O 87: 0.23 1.33 2.61; O 130: -3.76 -0.23 0.34; O 145: 2.56 0.73 1.31; Zn 67: -3.43 1.72 -0.06; Zn 50: 1.85 -1.60 -2.11; Zn 53: -0.95 -2.59 1.81; Ga 41: -0.74 2.68 1.68; In 10: 3.13 0.94 -0.82; O 82: 3.14 -1.36 -0.50; O 113: -2.49 2.26 1.51; Ga 32: 2.57 -2.26 0.98; Ga 36: -3.43 -0.79 2.07; Ga 39: -2.97 0.78 -3.22; O 73: -2.28 -2.78 -2.62; O 123: -3.17 2.31 -1.94; O 119: 0.62 -2.99 -2.60", "about_this_form": ["The perfect film here is a lower form of the cell, to which the search for this defect led."], "nuclei": [{"nucleus": "²H of atom 160", "is": "an H on metal", "neighbours_(and_how_many_O_each_metal_has)": "Ga at 1.54 Å (3 O); nearest O at 2.49 and 2.53 Å", "C_Q_MHz": {"r²SCAN": 0.088, "LAK": 0.091, "HSE06": 0.089}, "η": {"r²SCAN": 0.08, "LAK": 0.08, "HSE06": 0.08}}, {"nucleus": "¹⁷O of atom 145", "is": "the most changed O within 4 Å", "neighbours_(and_how_many_O_each_metal_has)": "Ga at 1.94 Å (3 O), In at 2.21 Å (6 O), In at 2.29 Å (6 O), In at 2.30 Å (6 O)", "from_the_defect_Å": 2.97, "in_the_perfect_film": "In at 2.05 Å (5 O), In at 2.09 Å (6 O), In at 2.09 Å (6 O)", "moved_from_there_Å": 0.58, "in_the_perfect_film_in_r²SCAN": {"C_Q_MHz": 4.3, "η": 0.5}, "C_Q_MHz": {"r²SCAN": 2.29, "LAK": 2.27, "HSE06": 2.32}, "η": {"r²SCAN": 0.92, "LAK": 0.91, "HSE06": 0.94}}, {"nucleus": "⁷¹Ga of atom 29", "is": "the nearest metal to an H on metal", "neighbours": "O at 1.85, 1.89 and 1.94 Å; H at 1.54 Å; nearest metal Ga at 2.99 Å", "from_the_defect_Å": 1.54, "in_the_perfect_film": "O at 1.78, 1.85, 1.86 and 1.89 Å; nearest metal Zn at 2.90 Å", "moved_from_there_Å": 1.12, "in_the_perfect_film_in_r²SCAN": {"C_Q_MHz": 17.8, "η": 0.71}, "C_Q_MHz": {"r²SCAN": -26.0, "LAK": -26.0, "HSE06": -26.6}, "η": {"r²SCAN": 0.94, "LAK": 0.94, "HSE06": 0.93}}], "other_atoms_within_4_Å": {"columns": "the atom (and its neighbours), its distance from the defect in Å, C_Q in MHz in the perfect film in r²SCAN, the same here in r²SCAN, LAK and HSE06, and η here in r²SCAN", "rows": ["O 106 (InGa2, was In2Ga2) 1.99 -2.47 3.91 3.72 4.08 0.68", "Ga 35 (4 O, was 5 O) 2.14 7.6 14.5 14.8 14.9 0.56", "O 102 (In2Ga2) 2.49 2.15 3.99 3.79 4.14 0.77", "O 134 (In2GaZn) 2.53 -1.79 -3.06 -2.87 -3.17 0.35", "O 149 (Ga2Zn2) 2.64 2.54 2.77 2.63 2.87 0.13", "In 21 (6 O) 2.65 139 -262 -262 -277 0.59", "O 124 (GaZn2, was Ga2Zn) 2.90 -4.14 4.46 4.20 4.62 0.83", "O 133 (In3Zn) 2.91 2.29 2.25 2.19 2.31 0.41", "O 87 (InGa2Zn, was InGa2) 2.94 3.41 2.65 2.60 2.69 0.45", "O 130 (InGaZn2) 2.94 2.34 3.47 3.16 3.70 0.75", "Zn 67 (4 O) 3.19 15.9 -14.9 -15.1 -15.5 0.76", "Zn 50 (4 O) 3.23 -26.5 -21.2 -21.5 -22.1 0.29", "Zn 53 (4 O, was 5 O) 3.23 -22.0 -17.9 -18.2 -18.7 0.64", "Ga 41 (5 O) 3.25 -19.2 -28.1 -28.4 -29.3 0.28", "In 10 (6 O) 3.37 183 -222 -220 -235 0.86", "O 82 (InGaZn2, was InGaZn) 3.46 -5.27 4.52 4.36 4.58 0.69", "O 113 (GaZn2) 3.47 5.24 5.70 5.26 5.87 0.27", "Ga 32 (4 O) 3.56 -25.3 16.7 16.8 17.5 0.97", "Ga 36 (4 O) 3.56 12.0 -18.5 -18.7 -19.4 0.67", "Ga 39 (5 O, was 6 O) 3.66 11.4 -13.2 -13.3 -13.8 0.35", "O 73 (In3) 3.70 4.12 3.90 3.64 4.11 0.35", "O 123 (In2GaZn) 3.74 3.74 -2.89 -2.78 -2.96 0.85", "O 119 (In3Zn, was In2Zn) 3.89 4.36 -1.88 -1.57 -2.11 0.77"]}, "run_times": ["r²SCAN ground state, with core levels and field gradients, in VASP, 2 runs (161 atoms): 397 to 567 s each on 16 vCPUs (AMD EPYC, Intel Xeon).", "LAK ground state, with core levels and field gradients, in VASP (161 atoms): 1,950 s on 16 vCPUs (AMD EPYC).", "HSE06 ground state, with core levels and field gradients, in VASP (161 atoms): 1,811 s on 16 vCPUs (AMD EPYC)."]}